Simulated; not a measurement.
{"formula": "GaAsO4", "space_group": "I4_1md", "property": "band gap", "method": {"name": "HSE06, without phonons or spin–orbit coupling, but for the values that name the coupling", "program": "dft", "known_error": "In our tests on 31 oxides and halides of Zn, Cd, Ga, In, Ge, Sn or Sb, HSE06's gap was nearly always narrower than the measured one, by 0.55 eV on average."}, "caution": "The crystal's structure or ground state is in some doubt; see the notes after the results.", "structure": {"cell": {"a": 6.282, "c": 5.801}, "sites": [["Ga", "4a", 0, 0, 0], ["As", "4a", 0, 0, 0.4821], ["O", "8b", 0, 0.1904, 0.7291], ["O", "8b", 0, 0.1931, 0.2603]], "relaxed_in": "r²SCAN", "starting_structure": "a calculated one from the Open Quantum Materials Database"}, "values": {"band_gap_eV": 2.39, "gap_type": "direct", "valence_top_at": "Γ", "conduction_bottom_at": "Γ", "least_direct_gap_eV": 2.39, "band_gap_with_spin_orbit_eV": 2.39}, "ground_state": {"method": "r²SCAN", "program": "dft", "energy_above_hull_meV_per_atom": 54, "band_gap_eV": 1.17, "magnetic_order": "none"}, "notes_on_the_results": {"notes": ["Spin–orbit coupling doesn't change the gap in r²SCAN on this structure, and so is taken not to change HSE06's.", "The remaining notes are on the crystal's structure and ground state.", "The crystal lies 54 meV per atom above another structure of this formula, a measured one (COD 1518033) in space group P3_121."]}, "run_times": {"this_property": ["HSE06 single point with band energies (12 atoms, 5×5×5 k-mesh, bands at 1 k-point): 11 s on 16 vCPUs (AMD EPYC).", "r²SCAN+SOC single point with band energies (12 atoms, 72 k-points, with a search for the band edges over many further k-points): 15 s on 16 vCPUs (Intel Xeon).", "Together these used 6.9 vCPU-minutes.", "Of these, the runs added for a study of the band edges with spin–orbit coupling (methods run: r²SCAN+SOC) used 4.0 vCPU-minutes.", "A calculation may also rest on runs that weren't added for it."]}}